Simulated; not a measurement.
{"formula": "Sc2FeZn6", "space_group": "C2/m", "property": "Bader charges", "method": {"name": "r²SCAN, with Bader's analysis of the density", "program": "our DFT code", "known_error": "In our tests on over 100 crystals, our DFT code's and VASP's mean charges of an element differed by 0.01 e in the median, and by about 0.3 e at most, in perchlorates, where our DFT code's match a calculation with all the electrons."}, "notes": ["A Bader charge is not an oxidation state: in a salt it's usually smaller, and in an alloy it also counts how the atoms share the space.", "Our own script averages the atoms' charges, and gives any maximum of the density on a bond between two like atoms of a non-metal or metalloid to those atoms.", "Electrons between the atoms, as in an electride, count as an atom's unless the density has a maximum there.", "The remaining notes are on the crystal's structure and ground state.", "r²SCAN puts the magnetic metals Cr, Fe and Co too low in energy beside many of their compounds, so one that has been made can seem unstable, most of all where that element is among its competing phases.", "r²SCAN can give a metal moments that are too large, or that the real one lacks, and can choose the wrong order."], "caution": "The crystal's structure or ground state is in some doubt; see the notes after the results.", "values": {"mean_charges_e": {"Sc": 1.54, "Fe": -0.31, "Zn": -0.46}, "mean_basin_volumes_Å3": {"Sc": 12.0, "Fe": 16.2, "Zn": 17.1}}, "structure": {"cell": {"a": 9.081, "b": 5.593, "c": 5.639, "beta": 94.39}, "sites": [["Sc", "4i", 0.3322, 0, 0.135], ["Fe", "2a", 0, 0, 0], ["Zn", "4i", 0.1624, 0, 0.6791], ["Zn", "8j", 0.0957, 0.2705, 0.3318]], "relaxed_in": "r²SCAN", "starting_structure": "a calculated one from the Alexandria database"}, "ground_state": {"method": "r²SCAN", "program": "our DFT code", "energy_above_hull_meV_per_atom": 102, "magnetic_order": "antiferromagnetic"}, "notes_on_the_results": {"notes": ["The remaining notes are on the crystal's structure and ground state.", "The crystal's relaxation began in space group P-3m1 with 9 atoms in the primitive cell, and didn't keep that symmetry.", "Against the structure on which the magnetic orders were first compared, the lowest one's relaxation strains the crystal by up to 5.9% and shifts atoms by up to 0.12 Å."]}, "run_times": {"this_property": ["Our DFT code, r²SCAN single point with Bader charges (18 atoms, 360 k-points, spin-polarised): 76 s on 16 vCPUs (AMD EPYC)."]}}